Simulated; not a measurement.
{"formula": "C10H4CuN5O2", "space_group": "P-1", "property": "electric field gradients and quadrupole couplings", "method": {"name": "r²SCAN+rVV10", "program": "dft", "known_error": "In our tests on 74 crystals, 83 quadrupole couplings of various elements lay typically 10% from the measured ones, and within 25% four times in five, though small ones can be far off."}, "notes": ["The gradients are for atoms at rest. Vzz is the tensor's principal value of largest size. A coupling is the size of eQVzz/h, for the isotope's tabulated quadrupole moment Q (Stone, IAEA, INDC(NDS)-0833, 2021). A site's number counts its element's sites in the structure's order.", "Our tests had no ²H, and no ¹⁴N in a molecule. Where water or a CH₃, NH₃ or NH₄ group turns, a measured coupling is an average, and can be far smaller.", "The remaining notes are on the crystal's structure and ground state.", "r²SCAN+rVV10 puts Cu's and Ag's filled d levels too high, so such a compound's gap is typically 0.6 to 1.1 eV too narrow, and can close."], "caution": "Some of these results are doubtful; see the notes after them.", "values": {"sites": {"Cu": {"Vzz_1e21_V_per_m2": 1.66, "asymmetry": 0.22, "Vzz_axis": "at 89° to its shortest bond (to N)", "isotope": "63Cu", "quadrupole_coupling_size_MHz": 8.84, "highest_NQR_line_MHz": 4.45}, "C1": {"Vzz_1e21_V_per_m2": 3.27, "asymmetry": 0.63}, "C2": {"Vzz_1e21_V_per_m2": -3.13, "asymmetry": 0.1}, "C3": {"Vzz_1e21_V_per_m2": -3.38, "asymmetry": 0.07}, "C4": {"Vzz_1e21_V_per_m2": -4.1, "asymmetry": 0.02}, "C5": {"Vzz_1e21_V_per_m2": 1.49, "asymmetry": 0.76}, "C6": {"Vzz_1e21_V_per_m2": 2.29, "asymmetry": 0.13}, "C7": {"Vzz_1e21_V_per_m2": -3.2, "asymmetry": 0.07}, "C8": {"Vzz_1e21_V_per_m2": -2.24, "asymmetry": 0.84}, "C9": {"Vzz_1e21_V_per_m2": 3.27, "asymmetry": 0.5}, "C10": {"Vzz_1e21_V_per_m2": 2.72, "asymmetry": 0.26}, "O1": {"Vzz_1e21_V_per_m2": -14.6, "asymmetry": 0.2, "isotope": "17O", "quadrupole_coupling_size_MHz": 9.02, "highest_NQR_line_MHz": 2.68}, "O2": {"Vzz_1e21_V_per_m2": -15.6, "asymmetry": 0.07, "isotope": "17O", "quadrupole_coupling_size_MHz": 9.66, "highest_NQR_line_MHz": 2.9}, "N1": {"Vzz_1e21_V_per_m2": -4.75, "asymmetry": 0.59, "isotope": "14N", "quadrupole_coupling_size_MHz": 2.35, "highest_NQR_line_MHz": 2.11}, "N2": {"Vzz_1e21_V_per_m2": -5.45, "asymmetry": 0.65, "isotope": "14N", "quadrupole_coupling_size_MHz": 2.69, "highest_NQR_line_MHz": 2.46}, "N3": {"Vzz_1e21_V_per_m2": -6.23, "asymmetry": 0.22, "isotope": "14N", "quadrupole_coupling_size_MHz": 3.08, "highest_NQR_line_MHz": 2.48}, "N4": {"Vzz_1e21_V_per_m2": -5.05, "asymmetry": 0.09, "isotope": "14N", "quadrupole_coupling_size_MHz": 2.49, "highest_NQR_line_MHz": 1.93}, "N5": {"Vzz_1e21_V_per_m2": -5.08, "asymmetry": 0.67, "isotope": "14N", "quadrupole_coupling_size_MHz": 2.51, "highest_NQR_line_MHz": 2.31}, "H1": {"Vzz_1e21_V_per_m2": 2.9, "asymmetry": 0.17, "isotope": "2H", "quadrupole_coupling_size_MHz": 0.201, "highest_NQR_line_MHz": 0.159}, "H2": {"Vzz_1e21_V_per_m2": 2.77, "asymmetry": 0.02, "isotope": "2H", "quadrupole_coupling_size_MHz": 0.191, "highest_NQR_line_MHz": 0.145}, "H3": {"Vzz_1e21_V_per_m2": 2.77, "asymmetry": 0.05, "isotope": "2H", "quadrupole_coupling_size_MHz": 0.191, "highest_NQR_line_MHz": 0.146}, "H4": {"Vzz_1e21_V_per_m2": 2.76, "asymmetry": 0.04, "isotope": "2H", "quadrupole_coupling_size_MHz": 0.191, "highest_NQR_line_MHz": 0.145}}}, "structure": {"cell": {"a": 7.241, "b": 8.039, "c": 8.977, "alpha": 86.83, "beta": 74.94, "gamma": 90.03}, "sites": [["Cu", "2i", 0.1663, 0.1861, 0.1487], ["C", "2i", 0.1428, 0.3293, 0.5976], ["C", "2i", 0.2115, 0.8145, 0.596], ["C", "2i", 0.2369, 0.1625, 0.8066], ["C", "2i", 0.2689, 0.5571, 0.051], ["C", "2i", 0.2814, 0.2294, 0.6554], ["C", "2i", 0.2911, 0.7319, 0.0071], ["C", "2i", 0.3397, 0.9474, 0.3489], ["C", "2i", 0.3687, 0.8344, 0.4652], ["C", "2i", 0.4278, 0.3593, 0.4157], ["C", "2i", 0.4553, 0.2404, 0.5438], ["O", "2i", 0.0271, 0.6527, 0.3409], ["O", "2i", 0.4493, 0.5893, 0.6968], ["N", "2i", 0.0757, 0.8124, 0.699], ["N", "2i", 0.194, 0.1191, 0.9371], ["N", "2i", 0.239, 0.4026, 0.4553], ["N", "2i", 0.2476, 0.418, 0.0906], ["N", "2i", 0.3085, 0.0442, 0.2578], ["H", "2i", 0.1755, 0.4871, 0.3951], ["H", "2i", 0.2119, 0.8016, 0.1034], ["H", "2i", 0.2348, 0.7591, 0.9071], ["H", "2i", 0.4423, 0.7677, -0.0233]], "relaxed_in": "r²SCAN+rVV10", "starting_structure": "a measured one from the Crystallography Open Database"}, "ground_state": {"method": "r²SCAN+rVV10", "program": "dft", "energy_above_hull_meV_per_atom": 298, "magnetic_order": "none"}, "notes_on_the_results": {"notes": ["By Löwdin's projections, Cu's d orbitals hold 9.61 electrons, and dxy + dx²−y² − (dxz + dyz)/2 − dz² is −0.03, with z along the axis of Vzz. These counts move charge from anions to cations, so they compare only between sites with like neighbours, and to about 0.03 electron. A positive imbalance makes Vzz more positive, but uneven p orbitals, which aren't counted, often outweigh it.", "Where the asymmetry is near 1, Vzz's sign and axis say little.", "The remaining notes are on the crystal's structure and ground state.", "Its volume ends 6% smaller than in the measured structure from which it began. The calculation leaves out thermal and zero-point expansion."]}, "run_times": {"this_property": ["r²SCAN+rVV10 single point with electric field gradients (44 atoms, 80 k-points): 29 s on 16 vCPUs (AMD EPYC).", "r²SCAN+rVV10 single point (44 atoms, 80 k-points): 35 s on 16 vCPUs (AMD EPYC).", "Together these used 17 vCPU-minutes."]}}